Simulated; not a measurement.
{"formula": "C11H6Cl2FN", "space_group": "P-1", "property": "band gap", "method": {"name": "HSE06, without phonons or spin–orbit coupling, but for the values that name the coupling", "program": "dft", "known_error": "In our tests on crystals of molecules or rare-gas atoms, HSE06's gap was 2 to 4.6 eV narrower than our G₀W₀'s and 3.8 narrower than one measured band gap, though 0.3 above one edge of absorption."}, "notes": ["Coordinates of k are in the reciprocal axes of the conventional cell."], "values": {"band_gap_eV": 4.2, "gap_type": "indirect", "valence_top_at": "Γ", "conduction_bottom_at": "zone-boundary point k = (0.5, 0, −0.5)", "least_direct_gap_eV": 4.45, "least_direct_gap_at": "Γ", "band_gap_with_spin_orbit_eV": 4.2}, "structure": {"cell": {"a": 3.716, "b": 11.001, "c": 11.929, "alpha": 102.2, "beta": 95.8, "gamma": 91.03}, "sites": [["C", "2i", 0.0762, 0.0543, 0.3115], ["C", "2i", 0.0779, 0.8263, 0.2123], ["C", "2i", 0.0886, 0.4295, 0.8123], ["C", "2i", 0.0832, 0.6396, 0.291], ["C", "2i", 0.0901, 0.2456, 0.8913], ["C", "2i", 0.1409, 0.178, 0.3088], ["C", "2i", 0.1526, 0.96, 0.2191], ["C", "2i", 0.1704, 0.3714, 0.9036], ["C", "2i", 0.1695, 0.7662, 0.3032], ["C", "2i", 0.2812, 0.2004, 0.2114], ["C", "2i", 0.2889, 0.997, 0.1263], ["H", "2i", 0.0412, 0.9686, 0.6158], ["H", "2i", 0.0837, 0.2538, 0.3781], ["H", "2i", 0.1542, 0.5273, 0.8194], ["H", "2i", 0.165, 0.2008, 0.9625], ["H", "2i", 0.3003, 0.4241, 0.9852], ["H", "2i", 0.3517, 0.9285, 0.0518], ["N", "2i", 0.3535, 0.116, 0.1226], ["Cl", "2i", 0.1899, 0.5665, 0.4038], ["Cl", "2i", 0.4026, 0.8462, 0.4311], ["F", "2i", 0.3519, 0.3187, 0.2043]], "relaxed_in": "r²SCAN+rVV10", "starting_structure": "a measured one from the Crystallography Open Database"}, "ground_state": {"method": "r²SCAN+rVV10", "program": "dft", "energy_above_hull_meV_per_atom": 305, "band_gap_eV": 3.46, "magnetic_order": "none"}, "notes_on_the_results": {"notes": ["Spin–orbit coupling doesn't change the gap in r²SCAN on this structure, and so is taken not to change HSE06's.", "The remaining notes are on the crystal's structure and ground state.", "Its volume ends 7% smaller than in the measured structure from which it began. The calculation leaves out thermal and zero-point expansion."]}, "run_times": {"this_property": ["HSE06 single point with band energies (42 atoms, 20 k-points, bands at 6 k-points): 30 s on 16 vCPUs (AMD EPYC).", "r²SCAN single point, 2 runs (42 atoms): 6 s (20 k-points) and 13 s (90 k-points) on 16 vCPUs (AMD EPYC).", "r²SCAN single point with band energies, 2 runs (42 atoms, 20 k-points): 9 s (bands at 36 k-points) and 17 s (bands at 88 k-points) on 16 vCPUs (AMD EPYC).", "r²SCAN+SOC single point with band energies (42 atoms, 20 k-points, with a search for the band edges over many further k-points): 24 s on 16 vCPUs (AMD EPYC).", "Together these used 26 vCPU-minutes.", "Of these, the runs added for a study of the band edges with spin–orbit coupling (methods run: r²SCAN, r²SCAN+SOC) used 18 vCPU-minutes.", "A calculation may also rest on runs that weren't added for it."]}}